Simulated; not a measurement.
{"formula": "C28H28CuN14", "space_group": "P-1", "property": "Bader charges", "method": {"name": "r²SCAN+rVV10, with Bader's analysis of the density", "program": "our DFT code", "known_error": "In our tests on over 100 crystals, our DFT code's and VASP's mean charges of an element differed by 0.01 e in the median, and by about 0.3 e at most, in perchlorates, where our DFT code's match a calculation with all the electrons."}, "notes": ["Sites are numbered by element in the order of the structure's list, and are given only where an element's atoms differ by 0.05 e or more.", "A Bader charge is not an oxidation state: in a salt it's usually smaller, and in an alloy it also counts how the atoms share the space.", "Our own script averages the atoms' charges, and gives any maximum of the density on a bond between two like atoms of a non-metal or metalloid to those atoms.", "The remaining notes are on the crystal's structure and ground state.", "r²SCAN makes azides too stable beside N₂. So an azide can seem stable though the real one would release energy by giving off N₂.", "Without a U, the gap in r²SCAN+rVV10 of a compound with moments on an open d shell can be several times too narrow.", "r²SCAN+rVV10 can choose the wrong magnetic order, or give one to a crystal that really has none."], "caution": "The crystal's structure or ground state is in some doubt; see the notes after the results.", "values": {"mean_charges_e": {"Cu": 1.2, "C": 0.29, "N": -0.87, "H": 0.1}, "charges_of_unlike_sites_e": {"C1": 0.43, "C2": -0.04, "C3": 1.06, "C4": 0.36, "C5": -0.05, "C6": -0.04, "C7": 1.03, "C8": 0.35, "C9": 0.44, "C10": -0.03, "C11": -0.05, "C12": 0.31, "C13": -0.04, "C14": 0.35, "N1": -0.31, "N2": -1.29, "N3": -0.26, "N4": -0.28, "N5": -1.3, "N6": -1.34, "N7": -1.33, "H1": 0.06, "H2": 0.12, "H3": 0.08, "H4": 0.09, "H5": 0.15, "H6": 0.2, "H7": 0.12, "H8": 0.07, "H9": 0.08, "H10": 0.11, "H11": 0.09, "H12": 0.12, "H13": 0.11, "H14": 0.05}, "mean_basin_volumes_Å3": {"Cu": 9.6, "C": 10.3, "N": 13.4, "H": 5.9}}, "structure": {"cell": {"a": 8.204, "b": 9.253, "c": 9.377, "alpha": 74.41, "beta": 89.72, "gamma": 74.95}, "sites": [["Cu", "1a", 0, 0, 0], ["C", "2i", 0.1152, 0.0582, 0.2814], ["C", "2i", 0.1308, 0.357, 0.4383], ["C", "2i", 0.1783, 0.8132, 0.2922], ["C", "2i", 0.1988, 0.9789, 0.417], ["C", "2i", 0.2125, 0.3904, 0.3082], ["C", "2i", 0.224, 0.3007, 0.5744], ["C", "2i", 0.2728, 0.7633, 0.9104], ["C", "2i", 0.3315, 0.6952, 0.5431], ["C", "2i", 0.3517, 0.9722, 0.897], ["C", "2i", 0.3871, 0.3699, 0.3123], ["C", "2i", 0.3982, 0.281, 0.5795], ["C", "2i", 0.4686, 0.4031, 0.1675], ["C", "2i", 0.4811, 0.3164, 0.4497], ["C", "2i", 0.4825, 0.8718, 0.8531], ["N", "2i", 0.0468, 0.2634, 0.936], ["N", "2i", 0.1044, 0.9533, 0.205], ["N", "2i", 0.1245, 0.357, 0.9065], ["N", "2i", 0.2003, 0.4516, 0.8741], ["N", "2i", 0.2225, 0.9031, 0.9325], ["N", "2i", 0.2368, 0.8238, 0.4222], ["N", "2i", 0.4301, 0.7404, 0.8618], ["H", "2i", 0.0052, 0.6253, 0.568], ["H", "2i", 0.064, 0.1815, 0.2328], ["H", "2i", 0.1407, 0.4322, 0.2015], ["H", "2i", 0.1616, 0.2723, 0.6765], ["H", "2i", 0.1885, 0.7046, 0.2659], ["H", "2i", 0.2007, 0.6783, 0.927], ["H", "2i", 0.2339, 0.0174, 0.5083], ["H", "2i", 0.2755, 0.7081, 0.646], ["H", "2i", 0.3111, 0.5883, 0.5269], ["H", "2i", 0.3416, 0.0875, 0.9068], ["H", "2i", 0.3695, 0.4585, 0.0777], ["H", "2i", 0.3945, 0.1188, 0.1823], ["H", "2i", 0.447, 0.5222, 0.8363], ["H", "2i", 0.47, 0.2389, 0.6863]], "relaxed_in": "r²SCAN+rVV10", "starting_structure": "a measured one from the Crystallography Open Database"}, "ground_state": {"method": "r²SCAN+rVV10", "program": "our DFT code", "energy_above_hull_meV_per_atom": 245, "magnetic_order": "ferromagnetic", "kind_of_order_is_decided_in_this_method": false}, "notes_on_the_results": {"notes": ["The remaining notes are on the crystal's structure and ground state.", "The crystal's relaxation began in space group P1 with 71 atoms in the primitive cell, and ended within 0.03 Å of the higher symmetry of space group P-1.", "The magnetic order is undecided, since the lowest states are too close to rank with confidence. The spins lie 8.2 Å or more apart and hardly couple, so they would be paramagnetic at all but the lowest temperatures."]}, "run_times": {"this_property": ["Our DFT code, r²SCAN+rVV10 single point with Bader charges (71 atoms, 64 k-points, spin-polarised): 3.5 min on 16 vCPUs (AMD EPYC)."]}}